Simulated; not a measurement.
{"film": "amorphous In–Ga–Zn oxide (In:Ga:Zn = 1:1:4)", "atoms_in_a_cell": {"In": 12, "Ga": 12, "Zn": 48, "O": 84}, "method": "Plane-wave PAW calculations in our DFT code, on periodic amorphous cells of about 72 metal atoms, which a learned potential quenched and r²SCAN relaxed. The other methods are single points there, and the nuclei are at rest. DD-PBE0 has 1/ε∞ of exact exchange, and HISS is a double range-separated hybrid. DD-RSH-CAM has Thomas and Fermi's range here, counting the d shells, which isn't fitted to ε(q) as the published method's is. In the gaps that share is 0.272 and that range 1.29 Å⁻¹, while for ε∞ DD-PBE0's share is 1.11 over r²SCAN's ε∞ of the cell. The structures are from the one k-point (¼, ¼, ¼), and the levels and masses from a 2×2×2 mesh that includes Γ. Permittivities are by perturbation theory, with the field on a shifted 2×2×2 mesh. The middle of the smooth cutoff is at 540 eV, or 510 in the hybrids and 570 in TASK, and the ageing's trials were at 330.", "film's_making": "The film is modelled by 6 cubic, periodic and stoichiometric cells of 156 atoms, with no surface and no hydrogen of their own. A learned potential cooled each from a melt, at 10 K/ps from 1,900 to 700 K, at no pressure. 2 more of this film's cells were dropped for beginning to crystallise. r²SCAN relaxed the cells to zero pressure, though a cube keeps a shear stress of about 1 GPa, and aged them: it put a vacancy (neutral, and +2) or a proton at each O, or a hydride beside each metal atom, relaxed, undid that and relaxed again, and kept any form that was over 0.04 eV lower with no O–O or metal–metal bond. A wider search can still find lower ones. A sputtered or ALD film isn't made so, and its structure may differ.", "definitions": "The gap is from the highest filled level to the lowest empty one. The former is a localised tail state, so it isn't a Tauc gap. An edge's zero is the electrostatic potential within 0.5 Å of the O nuclei, less the free atom's, as a mean. It depends on the PAW datasets, so only changes between films in one method mean anything. Those aren't band offsets, since the zero moves with O's neighbours, as a core level does. The mass is the mean of three at the conduction band's minimum, with no carriers. The ions' part is harmonic and at fixed strain, and one soft mode can raise it greatly, so a film's is its cells' median. A metal atom is bonded to each O within 2.65 Å for In, 2.4 for Ga and 2.5 for Zn. The number of atoms that a state is spread over is the inverse of the sum of their shares' squares. Bragg strength is the mean of the three largest |⟨exp(ik·r)⟩|², and crystal-like atoms are counted by Steinhardt's q₆, each for the more ordered of the cations and the anions. A cell that passed 0.35 or 25% was dropped.", "known_errors": "In one cell of InGaZnO₄, Γ alone gave gaps within 0.05 eV (1.1%) of this mesh's in r²SCAN, TASK, HSE06, PBE0, DD-RSH-CAM and G₀W₀, and finer meshes raised r²SCAN's ε∞ by 0.4%. G₀W₀'s gap there, at Γ, was 21% wider from HSE06 than from r²SCAN. Before any ageing, eight cells of InGaZnO₄ that were three times as large had mean gaps at Γ 11 ± 4% narrower in r²SCAN and 7 ± 2% in HSE06 than eight of this size (with standard errors). So the gap isn't converged in size, probably since a larger cell holds a deeper tail state. In r²SCAN those cells were 1.3 ± 0.8% denser, and their mean bonds 0.1 to 0.2% longer. For ten cells drawn at random across the films, r²SCAN in VASP (at 600 eV, with its own PAW datasets) gave gaps at Γ 1.2 to 2.7% narrower than our DFT code's, and pressures of 0.8 to 1.1 GPa, which our DFT code's stiffnesses turn into 0.8 to 1.2% more volume. With harder datasets, at 750 eV and Γ alone, one of them had −0.6 GPa.", "lab_check": "Against measured films, r²SCAN's densities of InGaZnO₄, In₂O₃ and Ga₂O₃ were 2.3% off and the peaks of six bond lengths 0.9% (root mean squares), within our bars of 5 and 2%. Ten measured gaps, of eight compositions from In:Ga:Zn 1:0:1 to Ga₂O₃, were compared with the nearest of ours. On average HSE06's were 21% too narrow, which misses our bar of 15%, r²SCAN's 56%, TASK's 25% and those of G₀W₀ on r²SCAN 6%, while HISS's were 8% too wide, DD-PBE0's 9% and DD-RSH-CAM's 34%. A measured gap is an extrapolated onset, which leaves out the tail states that set these. HSE06's changes with composition were off by 18% of the measured changes (0.14 eV), within our bar of 50%. With no bar set, for InGaZnO₄ and Ga₂O₃ the root of DD-PBE0's ε∞ was 3 to 5% under the refractive index at 620 to 980 nm, and that ε∞ with the ions' part was 1 and 10% over the static permittivity. The masses and edges weren't checked.", "cell": 4, "structure_in_r²SCAN": {"cube's_side_Å": 12.5209, "positions_Å": ["In 9.855 5.294 0.600", "In 1.109 0.498 1.321", "In 0.456 4.844 5.333", "In 2.116 9.435 1.008", "In 1.050 4.000 12.113", "In 10.430 3.517 10.116", "In 4.946 8.346 2.625", "In 1.141 4.312 8.795", "In 2.948 1.705 9.892", "In 6.647 4.795 2.054", "In 11.251 6.233 7.497", "In 9.272 12.490 2.004", "Ga 11.531 11.406 7.453", "Ga 11.360 9.732 2.810", "Ga 8.924 0.685 11.085", "Ga 6.404 1.310 7.003", "Ga 7.420 7.666 0.318", "Ga 4.920 1.985 4.145", "Ga 4.279 4.458 11.896", "Ga 2.770 3.359 6.452", "Ga 5.578 6.288 7.340", "Ga 0.538 11.720 4.660", "Ga 3.655 1.911 0.768", "Ga 12.414 4.164 2.233", "Zn 8.291 6.132 9.756", "Zn 7.872 3.574 8.485", "Zn 3.344 11.646 3.271", "Zn 1.821 2.076 3.765", "Zn 3.743 8.675 8.658", "Zn 4.334 5.054 4.174", "Zn 5.644 11.374 4.989", "Zn 10.310 9.265 5.466", "Zn 8.401 6.380 6.657", "Zn 0.657 9.590 10.480", "Zn 2.327 7.105 10.863", "Zn 11.379 1.764 3.843", "Zn 7.804 10.194 3.562", "Zn 1.332 6.892 2.397", "Zn 6.646 6.945 4.701", "Zn 7.716 10.624 0.225", "Zn 7.018 3.989 5.296", "Zn 8.115 11.194 6.909", "Zn 0.360 8.192 5.007", "Zn 11.193 2.060 0.279", "Zn 9.877 3.317 6.388", "Zn 7.724 10.832 9.864", "Zn 8.656 7.678 3.031", "Zn 5.216 9.522 11.585", "Zn 9.688 8.665 11.216", "Zn 11.891 6.349 10.438", "Zn 7.346 3.422 11.791", "Zn 6.898 8.708 8.561", "Zn 5.781 0.490 11.324", "Zn 2.567 6.606 6.446", "Zn 1.941 11.266 8.484", "Zn 8.231 0.962 4.876", "Zn 11.941 8.057 0.161", "Zn 3.139 9.837 5.740", "Zn 0.770 8.414 7.875", "Zn 5.556 6.729 10.461", "Zn 8.897 2.886 2.589", "Zn 4.998 11.479 8.434", "Zn 3.002 11.707 11.352", "Zn 11.073 11.206 12.469", "Zn 10.146 8.733 8.443", "Zn 9.613 0.884 8.286", "Zn 6.267 0.365 2.076", "Zn 12.459 0.513 10.422", "Zn 5.021 3.837 8.987", "Zn 0.392 1.323 7.332", "Zn 9.730 5.210 4.174", "Zn 3.211 0.318 6.391", "O 5.685 5.439 5.683", "O 7.444 11.280 2.012", "O 0.324 10.310 7.965", "O 12.127 12.490 6.053", "O 0.914 3.115 6.775", "O 3.583 10.195 12.266", "O 2.341 11.639 5.097", "O 10.486 1.657 11.000", "O 9.336 6.768 8.278", "O 1.998 8.448 9.449", "O 11.259 4.093 12.009", "O 10.949 11.251 1.950", "O 0.779 5.436 1.264", "O 10.696 4.808 2.506", "O 11.396 7.987 6.337", "O 9.855 2.115 4.891", "O 3.031 3.647 0.438", "O 8.409 3.802 0.884", "O 3.199 3.625 8.199", "O 3.525 10.399 7.677", "O 3.284 2.047 5.229", "O 8.156 0.670 6.909", "O 11.616 0.418 8.574", "O 7.372 1.602 11.190", "O 2.844 1.344 2.344", "O 0.383 2.671 1.146", "O 5.130 12.517 6.667", "O 1.321 11.491 10.327", "O 6.842 7.602 6.964", "O 5.343 8.596 9.814", "O 5.933 4.486 0.128", "O 6.860 8.531 3.549", "O 10.607 6.880 11.853", "O 8.214 4.426 6.739", "O 1.249 8.284 12.027", "O 1.906 8.421 6.151", "O 8.642 9.086 9.622", "O 9.965 10.387 7.087", "O 11.765 7.785 9.073", "O 8.205 6.500 1.565", "O 6.487 11.070 11.342", "O 5.413 6.284 3.100", "O 7.843 1.221 2.951", "O 6.263 2.529 8.295", "O 2.785 4.886 5.365", "O 8.688 6.756 4.773", "O 3.933 6.112 11.207", "O 6.367 2.147 5.329", "O 10.910 4.910 5.798", "O 9.705 9.245 3.621", "O 8.457 4.263 10.276", "O 5.807 8.470 0.677", "O 8.700 8.993 0.327", "O 9.757 2.759 8.245", "O 0.363 3.359 3.852", "O 2.916 8.036 2.302", "O 4.408 10.030 4.198", "O 7.592 11.400 5.025", "O 0.609 6.524 4.131", "O 5.290 1.111 0.623", "O 11.588 4.855 9.068", "O 11.402 9.644 11.455", "O 9.216 12.018 12.464", "O 12.450 8.560 1.939", "O 10.417 1.740 2.051", "O 2.197 0.715 8.004", "O 12.238 10.054 4.444", "O 12.217 0.244 12.361", "O 7.338 6.863 11.209", "O 1.033 2.626 10.194", "O 5.046 3.513 3.179", "O 2.572 0.958 12.078", "O 3.972 7.034 7.618", "O 0.388 0.626 3.478", "O 0.895 5.848 7.256", "O 5.001 0.211 3.629", "O 7.983 4.279 3.638", "O 1.175 5.502 10.613", "O 4.353 0.042 9.978", "O 1.894 11.186 2.072", "O 4.386 3.078 10.630", "O 9.022 12.169 9.588", "O 6.739 10.636 8.146", "O 6.121 5.465 8.909"], "greatest_shear_stress_from_being_held_cubic_GPa": 0.7}, "network_in_r²SCAN": {"percent_of_atoms_by_their_number_of_bonds": {"In": {"5": 42, "6": 58}, "Ga": {"4": 100}, "Zn": {"4": 88, "5": 12}, "O": {"3": 27, "4": 73}}, "bonds'_quartiles_Å": {"In–O": [2.116, 2.161, 2.26], "Ga–O": [1.825, 1.858, 1.874], "Zn–O": [1.944, 1.985, 2.039]}, "percent_of_linked_polyhedra_that_share": {"a corner": 86, "an edge": 14, "a face": 0}, "radius_of_a_cell's_widest_void_to_the_nuclei_Å": 2.6, "Bragg_strength": 0.2, "percent_of_crystal-like_atoms": 6, "mean_Bader_charges_e": {"In": 1.93, "Ga": 1.91, "Zn": 1.3, "O": -1.29}}, "edge_states_in_HSE06": {"highest_filled": {"atoms_that_it_is_spread_over": 20, "percent_on": {"In": 1, "Ga": 1, "Zn": 18, "O": 81}}, "lowest_empty": {"atoms_that_it_is_spread_over": 139, "percent_on": {"In": 13, "Ga": 7, "Zn": 33, "O": 47}}}, "warnings_on_these_values": ["permittivities: soft_polar_mode"], "values": {"gap, in eV": {"r²SCAN": 1.25, "TASK": 2.2, "HSE06": 2.41, "HISS": 3.31, "DD-PBE0": 3.32, "DD-RSH-CAM": 4.18, "G₀W₀ on r²SCAN": 2.86}, "valence edge against a reference at the O atoms, in eV": {"r²SCAN": -10.08, "TASK": -10.57, "HSE06": -10.95, "HISS": -11.97, "DD-PBE0": -11.52, "DD-RSH-CAM": -12.41}, "conduction edge against a reference at the O atoms, in eV": {"r²SCAN": -8.83, "TASK": -8.37, "HSE06": -8.54, "HISS": -8.65, "DD-PBE0": -8.2, "DD-RSH-CAM": -8.24}, "electron's effective mass, in m₀": {"r²SCAN": 0.222, "TASK": 0.284, "HSE06": 0.258}, "optical permittivity ε∞": {"r²SCAN": 4.15, "DD-PBE0": 3.65}, "ions' part of the static permittivity": {"r²SCAN": 8.4}, "density, in g/cm³": {"r²SCAN": 5.67}, "mean In–O bond, in Å": {"r²SCAN": 2.192}, "mean Ga–O bond, in Å": {"r²SCAN": 1.853}, "mean Zn–O bond, in Å": {"r²SCAN": 2.006}, "mean number of bonds of In": {"r²SCAN": 5.58}, "mean number of bonds of Ga": {"r²SCAN": 4.0}, "mean number of bonds of Zn": {"r²SCAN": 4.12}, "mean number of bonds of O": {"r²SCAN": 3.73}}, "ageing_in_r²SCAN": {"trials": 324, "of_which_lowered_the_cell": 0, "lower_forms_taken": 0, "each_cell's_fall_in_energy_eV": [0.0], "like_trials_afterwards_at_random_sites": 24, "falls_of_over_0.04_eV_in_those": []}, "note_on_the_runs": "A run of the ageing, or of its test, holds dozens to hundreds of relaxations, of which only the longest gives the steps and atoms below. A figure in a warning there is one run's.", "run_times": ["anneals by molecular dynamics, and relaxations with a learned potential, and not DFT, 7 runs (156 atoms): 93 to 1,214 s each on one shared H100.", "r²SCAN relaxation of the atoms and the volume, in our DFT code (156 atoms): 9 s on one H200.", "r²SCAN relaxations that age the cell, in our DFT code, 2 runs (155 to 157 atoms): 71 to 1,224 s each on one H200.", "permittivities by perturbation theory, in r²SCAN and then DD-PBE0, in our DFT code (156 atoms): 150 s on one H200.", "single points in r²SCAN, TASK, HSE06, HISS, DD-PBE0, DD-RSH-CAM, with the search for lower states, in our DFT code (156 atoms): 173 s on one H200.", "G₀W₀ on r²SCAN, in our DFT code (156 atoms): 41 s on one H200.", "effective masses by perturbation theory, in r²SCAN, TASK and HSE06, in our DFT code (156 atoms): 25 s on one H200.", "r²SCAN relaxations that test the cell's ageing, in our DFT code (155 atoms): 80 s on one H200."]}